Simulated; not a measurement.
{"formula": "Cu3Al", "space_group": "Fm-3m", "property": "Raman spectrum", "method": {"name": "harmonic modes at Γ, from force constants by perturbation theory in r²SCAN", "program": "The DFT code, with our own scripts for the modes and their symmetries", "known_error": "In our tests on 8 metals, half of 23 measured Raman lines were met within 2.1%, but three were 13 to 15% off."}, "notes": ["The lines' areas aren't calculated.", "The k-points can move a metal's low modes far: in our tests a denser mesh raised one by half in one metal, and made a large imaginary one real in another.", "The remaining notes are on the crystal's structure and ground state.", "A real form can lie above another if it is made at high pressure or temperature. DFT can also misrank two forms, as r²SCAN puts rutile above anatase, and hcp Co above bcc."], "caution": "Some of these results are doubtful; see the notes after them.", "structure": {"cell": {"a": 5.782}, "sites": [["Cu", "4a", 0, 0, 0], ["Cu", "8c", 0.25, 0.25, 0.25], ["Al", "4b", 0.5, 0.5, 0.5]], "relaxed_in": "r²SCAN", "starting_structure": "a calculated one from the Materials Project"}, "values": {"lines_allowed_by_symmetry": 1, "strongest_line_cm-1": 166, "strongest_line_percent_of_area": null, "strongest_line_efficiency_1e-9_per_cm_per_sr": null, "total_efficiency_1e-9_per_cm_per_sr": null, "lines": [{"frequency_cm-1": 166, "symmetry": "T2g", "kinetic_energy_and_motion": "Cu 100%"}], "optical_modes_by_where_symmetry_allows_them": {"Raman": "T2g", "infrared": "2T1u"}}, "ground_state": {"method": "r²SCAN", "program": "dft", "energy_above_hull_meV_per_atom": 17, "magnetic_order": "none"}, "notes_on_the_results": {"notes": ["In r²SCAN the crystal has no gap, so any laser would be in resonance.", "In its harmonic spectrum, by frozen waves, a mode at Γ or on the zone's boundary is too soft, beside the calculation's noise, to be sure of its frequency or that it's real.", "The remaining notes are on the crystal's structure and ground state.", "The crystal lies 17 meV per atom above another structure of this formula, one from the Materials Project in space group Pmmn."]}, "run_times": {"this_property": ["r²SCAN DFPT Γ-point phonons with their ground state (4 atoms, 16×16×16 k-mesh): 2.0 min on 16 vCPUs (AMD EPYC)."]}}